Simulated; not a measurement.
{"formula": "Ir3B2", "space_group": "Imma", "property": "surface energy and work function", "of": {"face": "(0 0 1)", "termination": "2 Ir, with B at 0.65 Å beneath it as cut"}, "method": {"name": "r²SCAN on a slab", "program": "dft", "known_error": "In our r²SCAN tests, work functions were 0.2 eV too low on average and up to 0.7 (37 faces of 16 crystals), and five elements' mean surface energies within 21% of measurement; compounds' are untested."}, "notes": ["The surface stress is rough: in our test on one face of a metal, it went from 0.8 to 1.9 N/m with the mesh and the thickness.", "The cut breaks 24.7 Ir–Ir (2.68 Å) bonds per nm², for the two new faces together.", "The slab is bare and stoichiometric. A learned potential (PET-OMat) chose its cut and starting positions, from which r²SCAN relaxed it. A reconstruction may have been missed, and no other thickness was tried.", "The values leave out spin–orbit coupling."], "caution": "Some of these results are doubtful; see the notes after them.", "values": {"surface_energy_J_per_m2": 2.12, "work_function_eV": 5.55, "tensile_surface_stress_averaged_over_directions_N_per_m": 1.5, "outer_atoms_move_out_from_slab_middle_A": {"Ir": -0.05}}, "structure": {"cell": {"a": 2.83, "b": 5.715, "c": 14.48}, "sites": [["Ir", "4a", 0, 0, 0], ["Ir", "8h", 0, 0.0026, 0.3287], ["B", "4e", 0, 0.25, 0.4322], ["B", "4e", 0, 0.25, 0.8739]], "relaxed_in": "r²SCAN", "starting_structure": "a guess, made by putting other elements into another crystal's structure, and relaxing or resizing it with learned potentials", "slab": {"atoms": 20, "thickness_A": 14.5, "surface_cell": {"a": 2.83, "b": 5.71, "gamma": 90.0}}}, "ground_state": {"method": "r²SCAN", "program": "dft", "energy_above_hull_meV_per_atom": 2, "magnetic_order": "none"}, "notes_on_the_results": {"notes": ["The final run, on a finer mesh than the relaxation's, leaves forces of up to 0.09 eV/Å, so the moves are rough."]}, "run_times": {"this_property": ["The learned potential PET-OMat, first guess at the structure, which DFT may not use (10 atoms): 12 s on 4 vCPUs (AMD EPYC).", "The learned potential PET-OMat, screening and relaxations of candidate slabs, 3 runs (at most 112 atoms): from 57 s (1 face) to 5.3 min (15 faces) on 16 vCPUs (AMD EPYC), summing to 8.0 min.", "r²SCAN relaxation in a fixed cell, 5 runs (cell with vacuum): from 14 s (20 atoms, 91 k-points, 4 steps) to 95 s (60 atoms, 35 k-points, 6 steps) on 16 vCPUs (AMD EPYC), summing to 5.4 min.", "r²SCAN single point, 9 runs: from 18 s (20 atoms, 200 k-points, cell with vacuum) to 1.9 min (60 atoms, 70 k-points, cell with vacuum) on 16 vCPUs (AMD EPYC), summing to 8.8 min.", "Together these used 5.9 vCPU-hours.", "These runs were for 5 cuts of its faces together."]}}